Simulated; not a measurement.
{"formula": "NiCr2O4", "space_group": "Fd-3m", "property": "the elastic constants, and the bulk, shear and Young's moduli", "method": {"name": "small strains, starting from the crystal as relaxed in PBEsol", "program": "our DFT code", "run_in": "PBEsol", "as_run": ["Our DFT code strained the relaxed crystal, in PBEsol."], "in_general": "The cell is strained slightly along each independent direction, its atoms are relaxed, and the elastic constants are read from the stresses, in the ground state's own method and magnetic order. The moduli are Hill's means for a dense polycrystal at 0 K. They say how a perfect crystal gives at first, and nothing of when it yields or breaks. Our DFT code, VASP or ABINIT gives the forces and stresses, and our own scripts fit the constants to them. Outside our DFT code they also relax the atoms, and they correct VASP's stress for its cutoff.", "caveats": ["The ground state's runs didn't search the filling of the open d or f shell, so a state of lower energy, perhaps with a gap, may have been missed."]}, "notes": ["Our DFT code strained the relaxed crystal, in PBEsol."], "values": {"bulk_modulus_in_GPa": 199, "shear_modulus_in_GPa": 37, "Young's_modulus_in_GPa": 105}, "structure": {"origin_choice": 2, "cell": {"a": 8.188}, "sites": [["Ni", "8a", 0.125, 0.125, 0.125], ["Cr", "16d", 0.5, 0.5, 0.5], ["O", "32e", 0.261, 0.261, 0.261]], "relaxed_in": "PBEsol", "starting_structure": "a measured one from the Crystallography Open Database"}, "notes_on_the_results": {"notes": ["Elastic constants in GPa (atoms relaxed under strains of about 2%, averaged over magnetic domains): C₁₁ = 230, C₁₂ = 183, C₄₄ = 50.8.", "A polycrystal, by Hill's mean: bulk modulus 199 GPa, shear modulus 37.3 GPa, Young's modulus 105 GPa, Poisson's ratio 0.41."]}, "run_times": {"this_calculation": ["Our DFT code, PBEsol relaxation in a fixed cell for the elastic constants, 5 runs (14 atoms, 12×12×12 k-mesh, spin-polarised): from 52 s (3 steps) to 8.3 min (7 steps) on 16 vCPUs, summing to 21 min."]}}